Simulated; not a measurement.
{"formula": "Ca3Au2Zn2P4", "space_group": "P-3m1", "property": "electric field gradients and quadrupole couplings", "method": {"name": "r²SCAN", "program": "dft", "known_error": "These runs use's own PAW data, which differ from the ground state's."}, "notes": ["The gradients are for atoms at rest. Vzz is the tensor's principal value of largest size. A coupling is the size of eQVzz/h, for the isotope's tabulated quadrupole moment Q (Stone, IAEA, INDC(NDS)-0833, 2021). A site's number counts its element's sites in the structure's order.", "Spin–orbit coupling is left out, which can move the gradients at and beside Au. In our tests it moved some heavy elements' by next to nothing, and Bi's in Bi₂Se₃ by over half."], "caution": "The crystal's structure or ground state is in some doubt; see the notes after the results.", "values": {"sites": {"Ca1": {"Vzz_1e21_V_per_m2": -0.23, "asymmetry": 0.0, "isotope": "43Ca", "quadrupole_coupling_size_MHz": 0.224, "highest_NQR_line_MHz": 0.048}, "Ca2": {"Vzz_1e21_V_per_m2": -0.05, "asymmetry": 0.0, "isotope": "43Ca", "quadrupole_coupling_size_MHz": 0.052, "highest_NQR_line_MHz": 0.011}, "Au": {"Vzz_1e21_V_per_m2": 57.3, "asymmetry": 0.0, "Vzz_axis": "along c", "isotope": "197Au", "quadrupole_coupling_size_MHz": 757, "highest_NQR_line_MHz": 379}, "Zn": {"Vzz_1e21_V_per_m2": -0.96, "asymmetry": 0.0, "isotope": "67Zn", "quadrupole_coupling_size_MHz": 2.82, "highest_NQR_line_MHz": 0.847}, "P1": {"Vzz_1e21_V_per_m2": -2.17, "asymmetry": 0.0}, "P2": {"Vzz_1e21_V_per_m2": -5.08, "asymmetry": 0.0}}}, "structure": {"cell": {"a": 4.181, "c": 14.682}, "sites": [["Ca", "1a", 0, 0, 0], ["Ca", "2c", 0, 0, 0.2737], ["Au", "2d", "1/3", "2/3", 0.137], ["Zn", "2d", "1/3", "2/3", 0.5616], ["P", "2d", "1/3", "2/3", 0.393], ["P", "2d", "1/3", "2/3", 0.8627]], "relaxed_in": "r²SCAN", "starting_structure": "a calculated one, made by putting other elements into a structure from the Materials Project or the Crystallography Open Database and relaxing it with the learned potential PET-OMat"}, "ground_state": {"method": "r²SCAN", "program": "dft", "energy_above_hull_meV_per_atom": 21, "magnetic_order": "none"}, "notes_on_the_results": {"notes": ["By Löwdin's projections in the DFT code, Au's d orbitals hold 9.60 electrons, and dxy + dx²−y² − (dxz + dyz)/2 − dz² is −0.06, with z along the axis of Vzz. These counts move charge from anions to cations, so they compare only between sites with like neighbours, and to about 0.03 electron. A positive imbalance makes Vzz more positive, but uneven p orbitals, which aren't counted, often outweigh it.", "The gradient at Au is less sure than the known error says. Those of linear gold(I) were 11 to 38% too small, and those of square-planar gold(III) up to 1.9 mm/s off, most of all where the measured one is near zero.", "At Ca1, Ca2, Zn, P1 and P2, a coarser mesh of k-points may change the gradient by up to a quarter, or by 0.04 × 10²¹ V/m² where it is small.", "The remaining notes are on the crystal's structure and ground state.", "The ground state's bands, in r²SCAN, touch or overlap only slightly, and that functional can close a real gap."]}, "run_times": {"this_property": ["r²SCAN single point with electric field gradients (11 atoms, 900 k-points): 59 s on 4 vCPUs (Intel Xeon).", "r²SCAN single point with electric field gradients on a coarser k-mesh as a check (11 atoms, 576 k-points): 50 s on 4 vCPUs (Intel Xeon).", "r²SCAN single point (11 atoms, 576 k-points): 31 s on 4 vCPUs (AMD EPYC).", "Together these used 9.3 vCPU-minutes."]}}